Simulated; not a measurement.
{"formula": "RbBaFeH6", "space_group": "F-43m", "property": "band gap", "method": {"name": "HSE06, without phonons or spin–orbit coupling", "program": "dft", "known_error": "In our tests on 44 magnetic insulators of 3d metals, HSE06 missed the measured gap, mostly an edge of absorption, by 0.7 eV on average, and was usually too wide."}, "notes": ["The least direct gap is taken within one spin.", "HSE06 can open a false gap in a magnetic chalcogenide, pnictide or intermetallic compound of V, Cr, Fe, Co or Ni that is really a metal, or make a real gap far too wide: in one of our tests three times the measured one.", "Excitations within a partly filled d shell can absorb light far below this gap.", "The remaining notes are on the crystal's structure and ground state.", "r²SCAN can choose the wrong magnetic order, or give one to a crystal that really has none.", "r²SCAN puts the magnetic metals Cr, Fe and Co too low in energy beside many of their compounds, so this crystal's energy above the hull may be too high."], "caution": "The crystal's structure or ground state is in some doubt; see the notes after the results.", "structure": {"cell": {"a": 8.03}, "sites": [["Rb", "4a", 0, 0, 0], ["Ba", "4b", 0.5, 0.5, 0.5], ["Fe", "4c", 0.25, 0.25, 0.25], ["H", "24g", 0.0503, 0.25, 0.25]], "relaxed_in": "r²SCAN", "starting_structure": "a calculated one, made by putting other elements into a structure from the Materials Project or the Crystallography Open Database and relaxing it with the learned potential PET-OMat"}, "values": {"band_gap_eV": 3.28, "gap_type": "between opposite spins", "valence_top_at": "Γ", "conduction_bottom_at": "X", "least_direct_gap_eV": 3.71, "least_direct_gap_at": "X"}, "ground_state": {"method": "r²SCAN", "program": "dft", "energy_above_hull_meV_per_atom": 2, "band_gap_eV": 1.25, "magnetic_order": "ferromagnetic", "kind_of_order_is_decided_in_this_method": false}, "notes_on_the_results": {"notes": ["The valence top is in the minority spin, and the conduction bottom in the other.", "The remaining notes are on the crystal's structure and ground state.", "The magnetic order is undecided, since the lowest states are too close to rank with confidence.", "The gap depends on the order: in r²SCAN and on the same k-points, another state, with opposed spins and no net moment, has a gap that is 0.09 eV wider.", "A distortion to a lower symmetry strains the crystal by up to 0.3% and shifts atoms by up to 0.05 Å, which is averaged out in the structure that is given."]}, "run_times": {"this_property": ["HSE06 single point (9 atoms, 4×4×4 k-mesh, spin-polarised): 50 s on 16 vCPUs (Intel Xeon).", "PBEsol+U single point (9 atoms, 3×3×3 k-mesh, spin-polarised): 4 s on 4 vCPUs (Intel Xeon).", "PBEsol+U single point (9 atoms, 3×3×3 k-mesh, spin-polarised): 5 s on 16 vCPUs (Intel Xeon).", "PBEsol+U search for the lowest filling of the orbitals (9 atoms, 3×3×3 k-mesh, spin-polarised, light settings): 12 s on 4 vCPUs (Intel Xeon).", "HSE06 single point (9 atoms, 4×4×4 k-mesh, spin-polarised): 27 s on 16 vCPUs (Intel Xeon).", "Together these used 23 vCPU-minutes."]}}